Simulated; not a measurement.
{"formula": "C8H5NO2", "space_group": "P-1", "property": "effective masses", "method": {"name": "r²SCAN+rVV10 without spin–orbit coupling or phonons, as the bare bands' conductivity masses, averaged over each edge's carriers at 300 K", "program": "The DFT code and BoltzTraP2 26.3.1", "known_error": "We have no test on crystals of molecules or on bands as narrow as its electrons', whose masses depend strongly on the functional, and whose real carriers often hop as small polarons."}, "notes": ["A carrier's mass is the harmonic mean over directions.", "The distance to the next band is the least at one k-point, among the states within 0.1 eV of the edge.", "Coordinates of k are in the reciprocal axes of the conventional cell.", "The remaining notes are on the crystal's structure and ground state.", "In a crystal of molecules, the gap in r²SCAN+rVV10 was typically 35 to 45% narrower than by G₀W₀ in our tests."], "values": {"electron_mass_mₑ": 3.1, "electron_masses_by_direction_mₑ": {"at 6° from c": 1.5, "at 7° from a": 4.1, "at 6° from the normal to the ac plane": 24}, "electron_density_of_states_mass_mₑ": 5.6, "effective_density_of_conduction_states_at_300_K_per_cm3": 3.3e+20, "conduction_bottom_at": "zone-boundary point k = (0.5, 0, 0)", "distance_to_the_next_conduction_band_eV": 0.08, "hole_mass_mₑ": 3.0, "hole_masses_by_direction_mₑ": {"at 5° from [11−1]": 1.2, "at 8° from a": 8.8, "at 29° from the normal to the ac plane": 42}, "hole_density_of_states_mass_mₑ": 8.4, "effective_density_of_valence_states_at_300_K_per_cm3": 6.1e+20, "valence_top_at": "near k = (0.29, −0.38, 0.05)", "distance_to_the_next_valence_band_eV": 0.06}, "structure": {"cell": {"a": 3.657, "b": 7.132, "c": 12.333, "alpha": 95.21, "beta": 92.82, "gamma": 100.25}, "sites": [["C", "2i", 0.0114, 0.4616, 0.2121], ["C", "2i", 0.0613, 0.8937, 0.2899], ["C", "2i", 0.0767, 0.2635, 0.6553], ["C", "2i", 0.102, 0.4565, 0.6895], ["C", "2i", 0.1804, 0.5473, 0.1281], ["C", "2i", 0.2135, 0.9009, 0.1895], ["C", "2i", 0.2663, 0.5921, 0.6196], ["C", "2i", 0.2826, 0.7442, 0.1115], ["H", "2i", 0.0371, 0.6935, 0.7979], ["H", "2i", 0.0525, 0.0331, 0.3321], ["H", "2i", 0.182, 0.2306, 0.5765], ["H", "2i", 0.2539, 0.451, 0.0628], ["H", "2i", 0.4169, 0.061, 0.0842], ["O", "2i", 0.3213, 0.0729, 0.1577], ["O", "2i", 0.4405, 0.7934, 0.028], ["N", "2i", 0.4011, 0.7083, 0.5667]], "relaxed_in": "r²SCAN+rVV10", "starting_structure": "a measured one from the Crystallography Open Database"}, "ground_state": {"method": "r²SCAN+rVV10", "program": "dft", "energy_above_hull_meV_per_atom": 336, "magnetic_order": "none"}, "notes_on_the_results": {"notes": ["The remaining notes are on the crystal's structure and ground state.", "Its volume ends 7% smaller than in the measured structure from which it began. The calculation leaves out thermal and zero-point expansion.", "Another structure of this formula, one from the Materials Project in space group P2_1/c, made of separate C₈H₅O₂N molecules whose atoms are bonded differently, lies 133 meV per atom below the crystal."]}, "run_times": {"this_property": ["r²SCAN+rVV10 single point with band energies, 6 runs (32 atoms, 36 k-points): from 5 s (bands at 1 k-point) to 16 s (bands at 320 k-points) on 16 vCPUs (AMD EPYC), summing to 72 s.", "BoltzTraP2, band interpolation and Boltzmann transport (32 atoms, 4 bands, 607 irreducible k-points): 7 s on 4 vCPUs (AMD EPYC).", "Together these used 20 vCPU-minutes."]}}